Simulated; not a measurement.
{"formula": "C30H22Co2N4O10", "space_group": "P-1", "property": "orbital make-up of the electronic states", "method": {"name": "r²SCAN+rVV10, with Löwdin's projections of the states", "program": "our DFT code", "known_error": "In our tests on 61 crystals, our DFT code and VASP agreed within 0.05 eV on a centre and 1 point on a share nine times in ten, but another choice of orbitals often changes a share by 10 to 60% of itself, and typically moves a centre by 0.1 eV, or by 0.3 for an early metal's d and 0.7 for a metal's p."}, "notes": ["Our DFT code projects the states on free atoms' orbitals, made orthogonal by Löwdin's method, and our own script averages over energy, so counts and shares are approximate.", "A shell's centre is the mean energy of the middle 80% of its filled states, over all its element's atoms, and its marks are the means around their 10% and 90% points. Its count includes its share of the bonds, so a formally empty shell has one too.", "Energies are from the valence-band top, and states are counted down to −12 eV. A shell may have gaps between its marks, so its centre is a mean and needn't be a level. Weight in a distant band can pull a mark far out, and the centre too.", "The shares of the highest filled and the lowest empty state are means over any states that are degenerate with them. Those within 0.3 eV can differ, since a flatter band nearby can outweigh that state.", "The rest of the states lies in shells that aren't named, such as most elements' outer s, or in no orbital, as between the atoms. Most metals' empty p shells aren't projected on, so their neighbours' counts and shares take in part of that weight.", "The remaining notes are on the crystal's structure and ground state.", "Without a U, the gap in r²SCAN+rVV10 of a compound with moments on an open d shell can be several times too narrow.", "r²SCAN+rVV10 can choose the wrong magnetic order, or give one to a crystal that really has none."], "caution": "Some of these results are doubtful; see the notes after them.", "values": {"filled_shells": {"N 2p": {"electrons_per_atom": 3.4, "centre_eV": -5.22, "lower_mark_eV": -9.6, "upper_mark_eV": -2.3}, "H 1s": {"electrons_per_atom": 0.6, "centre_eV": -6.85, "lower_mark_eV": -10.2, "upper_mark_eV": -4.1}, "Co 3d": {"electrons_per_atom": 7.2, "centre_eV": -1.77, "lower_mark_eV": -4.7, "upper_mark_eV": 0.0}, "C 2p": {"electrons_per_atom": 2.5, "centre_eV": -5.7, "lower_mark_eV": -9.5, "upper_mark_eV": -2.2}, "O 2p": {"electrons_per_atom": 4.8, "centre_eV": -4.38, "lower_mark_eV": -8.3, "upper_mark_eV": -1.6}}, "shares_within_0.3_eV_of_the_valence_band_top_percent": {"Co 3d": 73, "O 2p": 11, "N 2p": 7, "C 2p": 5, "H 1s": 1, "the rest": 3}, "shares_within_0.3_eV_of_the_conduction_band_bottom_percent": {"C 2p": 49, "Co 3d": 30, "N 2p": 14, "O 2p": 3, "the rest": 3}, "shares_of_the_highest_filled_state_percent": {"Co 3d": 84, "O 2p": 8, "C 2p": 7, "the rest": 1}, "shares_of_the_lowest_empty_state_percent": {"C 2p": 54, "Co 3d": 24, "N 2p": 17, "O 2p": 1, "the rest": 3}}, "structure": {"cell": {"a": 7.38, "b": 8.815, "c": 10.623, "alpha": 79.4, "beta": 74.11, "gamma": 76.17}, "sites": [["N", "2i", 0.1324, 0.4488, 0.1939], ["N", "2i", 0.2794, 0.691, 0.0766], ["H", "2i", -0.0034, 0.0983, 0.2671], ["H", "2i", 0.0124, 0.3284, 0.3705], ["H", "2i", 0.1016, 0.1108, 0.0218], ["H", "2i", 0.1663, 1.0077, 0.4938], ["H", "2i", 0.2384, 0.4217, 0.4726], ["H", "2i", 0.2458, 0.3334, 0.8912], ["H", "2i", 0.3298, 0.9027, 0.0968], ["H", "2i", 0.3626, 0.5321, 0.7969], ["H", "2i", 0.4141, 0.5131, 0.4011], ["H", "2i", 0.445, 0.9788, 0.8533], ["H", "2i", 0.4721, 0.7827, 0.7021], ["Co", "2i", 0.1661, 0.6413, 0.2723], ["C", "2i", 0.0545, 0.1975, 0.2076], ["C", "2i", 0.0633, 0.3241, 0.2648], ["C", "2i", 0.116, 0.2028, 0.0712], ["C", "2i", 0.1754, 0.2061, 0.6495], ["C", "2i", 0.194, 0.3289, -0.0026], ["C", "2i", 0.2024, 0.4496, 0.0627], ["C", "2i", 0.2825, 0.5888, 0.9956], ["C", "2i", 0.3125, 1.0059, 0.4969], ["C", "2i", 0.3384, 0.826, 0.0256], ["C", "2i", 0.3484, 0.1054, 0.5709], ["C", "2i", 0.3549, 0.6178, 0.8601], ["C", "2i", 0.4039, 0.8661, 0.8912], ["C", "2i", 0.4156, 0.7585, 0.8075], ["C", "2i", 0.4164, 0.7877, 0.3554], ["C", "2i", 0.4611, 0.9004, 0.4267], ["O", "2i", 0.0989, 0.3379, 0.5929], ["O", "2i", 0.0949, 0.1523, 0.7621], ["O", "2i", 0.2455, 0.8111, 0.3417], ["O", "2i", 0.3154, 0.467, 0.3873], ["O", "2i", 0.4511, 0.3246, 0.6828]], "relaxed_in": "r²SCAN+rVV10", "starting_structure": "a measured one from the Crystallography Open Database"}, "ground_state": {"method": "r²SCAN+rVV10", "program": "our DFT code", "energy_above_hull_meV_per_atom": 189, "magnetic_order": "antiferromagnetic"}, "notes_on_the_results": {"notes": ["What a shell has below the lowest energy that is counted, as in the 2s bands of N, O and F, is left out, so its count can be short. That limit may run through a band here, so the marks and centres of H 1s may depend on it."]}, "run_times": {"this_property": ["Our DFT code, r²SCAN+rVV10 single point with density of states (68 atoms, 36 k-points, 336-point k-mesh for the density of states, spin-polarised): 16 min on 16 vCPUs (AMD EPYC)."]}}